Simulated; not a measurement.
{"formula": "HfO2", "space_group": "Pca2_1", "property": "point defect", "of": {"defect": "interstitial Si"}, "method": {"name": "HSE06 supercell at one k-point, with the atoms relaxed from where r²SCAN left them after a search in PBEsol, and corrected for its size, with r²SCAN's changes of energy in a larger supercell of 192 atoms", "program": "VASP 6.6.1, with our DFT code for the band gap and the permittivities, and pydefect 0.10.1 for the correction", "known_error": "This sort of defect wasn't checked systematically, but donors' levels deeper than 0.1 eV were 0.3 eV from measured ones on average, and anion vacancies' 0.5 eV; those tests had no larger supercell and no relaxation in the hybrid. This method failed a later check on impurities of many sorts, though it would have passed without the cases in Ge. It missed 11 of 52 measured levels, and we allowed at most a fifth. With each missed one put at a band edge, it was off by 17% of the gap on average, and a guess of mid-gap by 24%. That leaves out 54 more, which it hadn't settled or hadn't been run for. Of the 33 in hosts other than Ge it missed 2, and was off by 9%, against that guess's 24%."}, "notes": ["Charges from +4 to −4 were calculated, in a supercell of 96 atoms whose images lie 10.5 Å apart. There, at one mean-value k-point, away from Γ, VASP relaxed 50 defect structures with PBEsol, and then, with r²SCAN, the best at each charge that the defect held. A relaxation stops, often at its first step in the second functional, once it is predicted to gain under 4 meV more in the first or 8 meV in the second, and that gain is counted. One that runs out of steps may have up to 50 meV left. The size correction (after Kumagai and Oba) uses a static permittivity of 19 to 24 by axis.", "Each charge's spin was chosen at a k-point that splits degenerate levels, and in PBEsol unless another came close there, so a higher one may be the true one. Only its likeliest places were calculated, so a lower one may have been missed. Only the nearest neighbours are listed, so longer bonds may be left out.", "The remaining notes are on the crystal's structure and ground state.", "The gap in r²SCAN is typically 20 to 30% too narrow, by our tests."], "caution": "Some of these results are doubtful; see the notes after them.", "structure": {"cell": {"a": 5.247, "b": 5.031, "c": 5.06}, "sites": [["Hf", "4a", 0.0325, 0.233, 0], ["O", "4a", 0.133, 0.43, 0.3602], ["O", "4a", 0.2321, 0.9611, 0.7499]], "relaxed_in": "r²SCAN", "starting_structure": "a calculated one from the Materials Project"}, "values": {"host_band_gap_eV": 6.08, "stable_charges": [4, 2, 0, -2, -4], "transition_levels": [{"charges": "+4/+2", "above_valence_band_eV": 4.04, "below_conduction_band_eV": 2.04}, {"charges": "+2/0", "above_valence_band_eV": 4.4, "below_conduction_band_eV": 1.68}, {"charges": "0/-2", "above_valence_band_eV": 4.89, "below_conduction_band_eV": 1.19}, {"charges": "-2/-4", "above_valence_band_eV": 5.14, "below_conduction_band_eV": 0.95}]}, "ground_state": {"method": "r²SCAN", "program": "our DFT code", "energy_above_hull_meV_per_atom": 20, "magnetic_order": "none"}, "notes_on_the_results": {"notes": ["VASP then relaxed the perfect cell and ten of the defect's structures in HSE06, on the same lattice. The perfect cell's atoms moved by up to 0.01 Å, which gained 0.02 eV, and the defect's structures were given the same moves beforehand. The valence-band top is the perfect cell's highest level, moved by r²SCAN's step from its k-point to the true top, and the gap of 6.1 eV is HSE06's by our DFT code. These values leave out spin–orbit coupling, which narrows the ground state's gap by 0.05 eV.", "With r²SCAN, VASP also relaxed the states that are stable or nearly so in a larger supercell, of 192 atoms whose images lie 14.3 Å apart, and corrected them likewise. That changed their energies by +0.70 eV at +4, +0.58 eV at +3, +0.05 eV at +2, 0.00 eV at +1, −0.07 eV at 0, −0.10 eV at −1, −0.21 eV at −2, −0.30 eV at −3 and −0.35 eV at −4. HSE06 wasn't run in that cell, and its energies at those charges are given the same changes. A still larger cell might move a level by up to as much again, either way.", "As the Fermi level rises through the gap, the defect's charge goes from +4 to +2, then 0, then −2, then −4. (+4/+2) lies 4.04 eV above the valence-band top and 2.04 eV below the conduction-band bottom. It takes more than one electron at once (negative U), and there the charge +3 lies 0.64 eV higher. (+2/0) lies 4.40 eV above the valence-band top and 1.68 eV below the conduction-band bottom. It takes more than one electron at once (negative U), and there the charge +1 lies 0.23 eV higher. (0/−2) lies 4.89 eV above the valence-band top and 1.19 eV below the conduction-band bottom. It takes more than one electron at once (negative U), and there the charge −1 lies 0.41 eV higher. (−2/−4) lies 5.14 eV above the valence-band top and 0.95 eV below the conduction-band bottom. It takes more than one electron at once (negative U), and there the charge −3 lies 0.38 eV higher.", "Counting from the valence-band top, the study from r²SCAN's energies, in the same gap, has (+4/+2) at 3.93 eV; (+2/0) at 4.29 eV; (0/−2) at 4.81 eV; (−2/−4) at 5.03 eV.", "At a charge of +2, it has 5 O at 1.71 to 2.06 Å. At a charge of 0, it has 2 O at 1.72 Å. At a charge of +4, it has 6 O at 1.77 to 1.80 Å, and one O atom has moved 1.0 Å towards it. At a charge of −2, it has 1 O at 1.77 Å, and 2 O atoms have moved 0.8 to 1.0 Å away from it. At a charge of −4, it has 5 Hf at 2.45 to 2.74 Å and 7 O at 2.64 to 2.97 Å, and one O atom has moved 1.9 Å away from it.", "The defect's own relaxation in HSE06 gained 0.03 eV at +4, 0.02 eV at +3, 0.02 eV at +2, 0.03 eV at +1, 0.03 eV at 0, 0.02 eV at −1, 0.02 eV at −2, 0.02 eV at −3 and 0.02 eV at −4.", "The following capture's numbers are only for information, and aren't settled, since one of its two states isn't counted as stable. At a charge of 0 the defect can capture a hole from the valence-band top, which frees 4.17 eV. The atoms then move, by 8.3 amu^½ Å in mass-weighted distance, and give 1.40 eV to phonons, so the emission peaks at 2.77 eV. Of that relaxation, 0.34 eV is the correction for the cell's size, mostly for the ions' polarisation beyond it. The motion and its forces are only those within the cell. By the forces that set off that motion, the phonons' mean energy is 50 meV, and so the Huang–Rhys factor is 28. That makes the band 0.62 eV wide at half its height in the cold, and 0.72 eV at 300 K. The two states' parabolas cross 1.4 eV up, which is the classical barrier to capture without light. Any error in HSE06's gap passes into these energies. This capture is at the level (+1/0), 4.17 eV above the valence-band top and 1.92 eV below the conduction-band bottom. That isn't among the levels above, since the state at a charge of +1 misses being stable by 0.23 eV where it comes nearest. In that state, with one unpaired electron and 50% of the atoms' spin on one Hf, it has 4 O at 1.70 to 1.93 Å.", "HSE06 often makes so wide a gap too narrow, by a few tenths of an eV or, in the widest, by over 2 eV, so levels may lie further from one edge or both than is given, and one just inside the true gap may be missed.", "The functionals r²SCAN and HSE06 agree that this defect can turn positive (a donor level) or negative (an acceptor level), and that it is stable at a charge of +4, +2, 0, −2 and −4. A level counts here however deep it is, and needn't dope the crystal. Of the levels that can be compared, (+4/+2) differs most: r²SCAN and HSE06 put it 64% and 66% of the way up their gaps, and differ by 2% of the gap. These results aren't independent: the hybrid starts from r²SCAN's structures and spins and tries no other charge, and r²SCAN takes HSE06's band edges. The defect wasn't calculated in DD-RSH-CAM.", "Across a series of dopants between the atoms in this crystal, r²SCAN and HSE06 mostly agree on the trend of the levels that both give as values. Among 16 dopants, 75 pairs of those levels have the same charges and lie at least 5% of the gap apart in some functional, and both put 74 of these pairs in the same order. That leaves out any level that one of them doesn't settle, on which they may agree less. On whether a dopant can turn positive, negative, both or neither anywhere in the gap, they agree for 17 of the 17 whose stable charges both give. DD-RSH-CAM has too few of those levels to be compared.", "The remaining notes are on the crystal's structure and ground state.", "The crystal lies 20 meV per atom above another structure of this formula, a measured one (COD 1528988) in space group P2_1/c."]}, "run_times": {"this_property": ["Our DFT code, r²SCAN single point (12 atoms, 96 k-points): 13 s on 4 vCPUs (AMD EPYC).", "Our DFT code, HSE06 single point with band energies (12 atoms, 36 k-points, bands at 10 k-points): 60 s on 16 vCPUs (AMD EPYC).", "Our DFT code, r²SCAN single point with band energies (12 atoms, 128 k-points, bands at 4 k-points): 17 s on 4 vCPUs (AMD EPYC).", "Our DFT code, r²SCAN DFPT Γ-point phonons, permittivity and Born charges with their ground state (12 atoms, 96 k-points, further k-points of its own for the field's response): 32 s on 16 vCPUs (AMD EPYC).", "pydefect, finite-size charge corrections, 76 runs: 1 to 5 s each on 4 vCPUs, summing to 3.1 min.", "Its runs, timed or not, include those on the perfect crystal, and the semilocal search for the defect's structures."]}}